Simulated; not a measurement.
{"formula": "Rh12Ir3Cu", "space_group": "P4/mmm", "property": "electric field gradients and quadrupole couplings", "method": {"name": "r²SCAN", "program": "dft", "known_error": "These runs use's own PAW data, which differ from the ground state's."}, "notes": ["The gradients are for atoms at rest. Vzz is the tensor's principal value of largest size. A coupling is the size of eQVzz/h, for the isotope's tabulated quadrupole moment Q (Stone, IAEA, INDC(NDS)-0833, 2021). A site's number counts its element's sites in the structure's order.", "Spin–orbit coupling is left out, which can move the gradients at and beside Ir. In our tests it moved some heavy elements' by next to nothing, and Bi's in Bi₂Se₃ by over half."], "caution": "Some of these results are doubtful; see the notes after them.", "values": {"sites": {"Rh1": {"Vzz_1e21_V_per_m2": 1.02, "asymmetry": 0.0}, "Rh2": {"Vzz_1e21_V_per_m2": 0.9, "asymmetry": 0.0}, "Rh3": {"Vzz_1e21_V_per_m2": null}, "Rh4": {"Vzz_1e21_V_per_m2": null}, "Rh5": {"Vzz_1e21_V_per_m2": -0.64, "asymmetry": 0.65}, "Ir1": {"Vzz_1e21_V_per_m2": 1.01, "asymmetry": 0.0, "Vzz_axis": "along c", "isotope": "191Ir", "quadrupole_coupling_size_MHz": 20.0, "highest_NQR_line_MHz": 9.99}, "Ir2": {"Vzz_1e21_V_per_m2": -1.21, "asymmetry": 0.0, "Vzz_axis": "along c", "isotope": "191Ir", "quadrupole_coupling_size_MHz": 23.9, "highest_NQR_line_MHz": 12.0}, "Cu": {"Vzz_1e21_V_per_m2": 1.26, "asymmetry": 0.0, "isotope": "63Cu", "quadrupole_coupling_size_MHz": 6.7, "highest_NQR_line_MHz": 3.35}}}, "structure": {"cell": {"a": 3.802, "c": 15.17}, "sites": [["Rh", "1a", 0, 0, 0], ["Rh", "1b", 0, 0, 0.5], ["Rh", "2g", 0, 0, 0.2501], ["Rh", "4i", 0, 0.5, 0.126], ["Rh", "4i", 0, 0.5, 0.3759], ["Ir", "1c", 0.5, 0.5, 0], ["Ir", "2h", 0.5, 0.5, 0.2529], ["Cu", "1d", 0.5, 0.5, 0.5]], "relaxed_in": "r²SCAN", "starting_structure": "a calculated one from the Alexandria database"}, "ground_state": {"method": "r²SCAN", "program": "dft", "energy_above_hull_meV_per_atom": 25, "magnetic_order": "none"}, "notes_on_the_results": {"notes": ["In 10²¹ V/m², Vzz comes out as +0.05 (asymmetry 0.00) at Rh3 and +0.56 (asymmetry 0.37) at Rh4. That isn't given as a value, since it changes much with the k-points.", "At Ir2, a coarser mesh of k-points changes the gradient by 8%.", "By Löwdin's projections in the DFT code, Ir1's d orbitals hold 7.85 electrons, and dxy + dx²−y² − (dxz + dyz)/2 − dz² is 0.00, with z along the axis of Vzz; Ir2's d orbitals hold 7.81 electrons, and dxy + dx²−y² − (dxz + dyz)/2 − dz² is +0.01, with z along the axis of Vzz. These counts move charge from anions to cations, so they compare only between sites with like neighbours, and to about 0.03 electron. A positive imbalance makes Vzz more positive, but uneven p orbitals, which aren't counted, often outweigh it.", "The gradient at Ir1 and Ir2 is less sure than the known error says.", "At Rh1, Rh2, Rh5 and Cu, a coarser mesh of k-points may change the gradient by up to a quarter, or by 0.04 × 10²¹ V/m² where it is small."]}, "run_times": {"this_property": ["r²SCAN single point with electric field gradients (16 atoms, 864 k-points): 4.2 min on 4 vCPUs (Intel Xeon).", "r²SCAN single point with electric field gradients on a coarser k-mesh as a check (16 atoms, 392 k-points): 81 s on 4 vCPUs (Intel Xeon).", "r²SCAN single point (16 atoms, 972 k-points): 52 s on 16 vCPUs (Intel Xeon).", "Together these used 36 vCPU-minutes."]}}